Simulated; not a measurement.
{"formula": "K6Tl2Sb3", "space_group": "C2/c", "property": "orbital make-up of the electronic states", "method": {"name": "r²SCAN+rVV10, with Löwdin's projections of the states", "program": "our DFT code", "known_error": "In our tests on 61 crystals, our DFT code and VASP agreed within 0.05 eV on a centre and 1 point on a share nine times in ten, but another choice of orbitals often changes a share by 10 to 60% of itself, and typically moves a centre by 0.1 eV, or by 0.3 for an early metal's d and 0.7 for a metal's p."}, "notes": ["Our DFT code projects the states on free atoms' orbitals, made orthogonal by Löwdin's method, and our own script averages over energy, so counts and shares are approximate.", "A shell's centre is the mean energy of the middle 80% of its filled states, over all its element's atoms, and its marks are the means around their 10% and 90% points. Its count includes its share of the bonds, so a formally empty shell has one too.", "Energies are from the valence-band top, and states are counted down to −17 eV. A shell may have gaps between its marks, so its centre is a mean and needn't be a level. Weight in a distant band can pull a mark far out, and the centre too.", "The shares of the highest filled and the lowest empty state are means over any states that are degenerate with them. Those within 0.3 eV can differ, since a flatter band nearby can outweigh that state.", "The rest of the states lies in shells that aren't named, such as most elements' outer s, or in no orbital, as between the atoms. Most metals' empty p shells aren't projected on, so their neighbours' counts and shares take in part of that weight.", "These states are calculated without spin–orbit coupling, which would split Sb 5p and Tl 6p."], "caution": "The crystal's structure or ground state is in some doubt; see the notes after the results.", "values": {"filled_shells": {"K 3p": {"electrons_per_atom": 6.0, "centre_eV": -14.9, "lower_mark_eV": -15.1, "upper_mark_eV": -14.7}, "Tl 6s": {"electrons_per_atom": 1.6, "centre_eV": -5.91, "lower_mark_eV": -8.6, "upper_mark_eV": -3.0}, "Tl 6p": {"electrons_per_atom": 1.8, "centre_eV": null, "lower_mark_eV": null, "upper_mark_eV": -0.6}, "Sb 5s": {"electrons_per_atom": 1.7, "centre_eV": -8.16, "lower_mark_eV": -9.0, "upper_mark_eV": -6.0}, "Sb 5p": {"electrons_per_atom": 4.3, "centre_eV": -1.1, "lower_mark_eV": -3.0, "upper_mark_eV": -0.4}}, "shares_within_0.3_eV_of_the_valence_band_top_percent": {"Sb 5p": 64, "Tl 6p": 19, "Tl 6s": 8, "the rest": 9}, "shares_within_0.3_eV_of_the_conduction_band_bottom_percent": {"Sb 5p": 51, "Tl 6s": 20, "Tl 6p": 13, "Sb 5s": 2, "the rest": 14}, "shares_of_the_highest_filled_state_percent": {"Sb 5p": 67, "Tl 6p": 16, "Tl 6s": 9, "the rest": 7}, "shares_of_the_lowest_empty_state_percent": {"Sb 5p": 54, "Tl 6s": 20, "Tl 6p": 10, "Sb 5s": 2, "the rest": 15}}, "structure": {"cell": {"a": 9.911, "b": 16.998, "c": 19.651, "beta": 104.18}, "sites": [["K", "4e", 0, 0.0244, 0.25], ["K", "4e", 0, 0.7982, 0.25], ["K", "8f", 0.0328, 0.0944, 0.4452], ["K", "8f", 0.0558, 0.2726, 0.9462], ["K", "8f", 0.0891, 0.4252, 0.4466], ["K", "8f", 0.1675, 0.2445, 0.3217], ["K", "8f", 0.171, 0.4159, 0.8234], ["Tl", "8f", 0.1455, 0.4146, 0.2275], ["Tl", "8f", 0.2104, 0.0849, 0.9317], ["Sb", "8f", 0.1215, 0.0889, 0.6304], ["Sb", "8f", 0.1579, 0.2709, 0.1351], ["Sb", "8f", 0.1667, 0.4386, 0.6382]], "relaxed_in": "r²SCAN+rVV10", "starting_structure": "a measured one from the Crystallography Open Database"}, "ground_state": {"method": "r²SCAN+rVV10", "program": "our DFT code", "energy_above_hull_meV_per_atom": 0, "magnetic_order": "none"}, "notes_on_the_results": {"notes": ["Part of Tl 6p lies far down, among the s bands, which pull its lower mark down to −8.5 eV, and can pull its centre too, which comes out at −2.45 eV, so neither is given as a value.", "The highest energy at which K 3p holds most of the states is −14.54 eV, and the next band begins 2.60 eV above that.", "The remaining notes are on the crystal's structure and ground state.", "The ground state's band edges weren't searched for again with spin–orbit coupling, so its gap with that may be too wide.", "In r²SCAN+rVV10, a gap as narrow as this crystal's is often half the real one, or less."]}, "run_times": {"this_property": ["Our DFT code, r²SCAN+rVV10 single point with density of states (44 atoms, 48 k-points, 147-point k-mesh for the density of states): 8.6 min on 16 vCPUs (AMD EPYC)."]}}